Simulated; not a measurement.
{"material": "amorphous Hf₇₁Y₁₉Si₁₀ oxide", "nominal_atomic_percent": {"Hf": 24.44, "O": 65.58, "Si": 3.44, "Y": 6.54}, "how_its_cells_were_made": "The learned potential PET-MAD-S 1.6 cooled 6 melts of about 99 atoms (starting temperature 4000 to 4500 K) at 88 to 99 K/ps, with its pressure corrected to DFT's, to 45% of their starting temperature, and then to 300 K in a few ps. VASP, in r²SCAN+rVV10 without spin, then relaxed each glass's atoms and volume at 0 K. Springs kept the hot anions from pairing. So fast a quench leaves more disorder than a real glass has, and the composition may really crystallise or unmix.", "cell": "Number 6 of 6. One cell's values scatter about the glass's.", "atoms_in_the_cell": {"Hf": 24, "O": 65, "Si": 4, "Y": 6}, "structure": {"method": "A learned potential's quench, last relaxed in r²SCAN+rVV10 by our DFT code.", "cubic_cell_side_angstrom": 10.933, "positions_angstrom": {"Hf": [[3.98, 3.15, 1.74], [10.12, 6.79, 4.76], [6.98, 9.14, 4.82], [9.45, 9.11, 0.34], [6.3, 5.72, 10.13], [4.48, 9.19, 7.05], [1.03, 9.91, 5.08], [2.52, 6.12, 8.81], [10.63, 1.49, 6.97], [10.17, 7.13, 8.75], [2.6, 6.4, 5.14], [7.5, 6.58, 6.65], [0.24, 4.46, 7.11], [8.83, 9.98, 7.97], [4.43, 3.25, 9.22], [7.02, 2.89, 0.8], [1.63, 2.31, 9.69], [4.04, 8.72, 10.3], [1.23, 9.79, 8.49], [10.18, 2.0, 1.45], [3.92, 8.7, 3.43], [1.74, 7.43, 1.41], [6.28, 0.06, 10.37], [5.43, 3.84, 5.38]], "O": [[8.74, 8.01, 7.61], [7.22, 4.92, 5.55], [8.79, 1.91, 10.68], [6.95, 2.28, 5.06], [4.65, 5.4, 9.04], [2.39, 9.92, 10.08], [3.29, 8.77, 1.45], [9.78, 5.97, 6.55], [8.02, 4.26, 10.3], [6.03, 7.93, 6.32], [5.85, 3.23, 2.54], [5.17, 3.22, 7.27], [6.66, 1.01, 1.23], [1.04, 0.95, 5.5], [8.73, 1.04, 7.66], [5.69, 7.54, 0.11], [7.43, 10.18, 6.43], [9.34, 5.57, 3.43], [9.55, 1.47, 3.45], [1.3, 2.8, 7.41], [7.14, 5.95, 1.23], [10.24, 9.84, 4.01], [9.87, 3.26, 8.42], [7.91, 8.45, 1.45], [0.12, 3.35, 2.72], [2.34, 10.03, 3.55], [0.62, 5.78, 1.86], [2.45, 10.03, 6.86], [8.01, 10.03, 9.92], [5.79, 7.83, 2.87], [0.32, 8.72, 1.21], [4.28, 2.34, 4.81], [4.23, 5.34, 5.04], [0.33, 5.45, 8.88], [5.35, 9.69, 8.96], [0.56, 0.81, 8.76], [7.71, 10.53, 3.56], [9.54, 7.08, 10.64], [2.03, 5.52, 6.89], [8.34, 7.66, 4.95], [2.52, 4.14, 9.43], [3.32, 2.3, 0.05], [7.35, 6.06, 8.54], [10.1, 3.16, 5.88], [0.84, 7.83, 5.17], [3.24, 1.7, 8.62], [4.71, 10.38, 0.41], [5.38, 3.97, 0.09], [9.55, 10.82, 1.58], [10.31, 9.24, 9.38], [4.86, 0.2, 6.74], [5.22, 10.0, 4.29], [6.09, 1.83, 9.46], [2.62, 4.25, 2.6], [3.57, 8.15, 5.4], [1.1, 7.76, 8.33], [0.92, 1.36, 0.56], [3.68, 7.86, 8.4], [2.65, 6.96, 10.66], [3.84, 1.34, 2.43], [10.53, 3.66, 0.01], [0.91, 5.24, 4.46], [10.6, 10.18, 6.9], [8.54, 3.39, 1.96], [2.69, 7.03, 3.18]], "Si": [[1.08, 4.6, 2.93], [9.31, 3.27, 9.9], [9.26, 10.83, 3.21], [6.63, 7.47, 1.53]], "Y": [[6.64, 1.37, 7.07], [3.06, 1.46, 6.41], [2.62, 0.04, 1.23], [8.73, 3.5, 4.26], [9.39, 5.39, 1.24], [5.78, 1.1, 3.47]]}}, "density": {"method": "The volume that VASP's r²SCAN+rVV10 gave after the learned potential's quench.", "known_error": "It was 4% from the measured density (root mean square) in 45 oxide glasses and dense films.", "g_per_cm3": 7.59}, "thermal_conductivity": {"method": "Calculated by the harmonic theory of Allen and Feldman, in r²SCAN+rVV10 without spin, by our plane-wave PAW DFT code. That relaxed the cell's atoms again at its volume, to 0.003 eV/Å, and found its force constants by perturbation theory, at 500 eV and Γ. They were interpolated to 4×4×4 wavevectors, with the long-ranged forces of the Born charges. A mode's diffusivity sums its couplings to the others by the heat flux, and we gave that sum's delta function a Gaussian's standard deviation of 1.1 meV, which is four spacings of the lower half of the modes. The modes have Bose–Einstein statistics, and the structure is frozen at every temperature. Anharmonicity, the long free paths of sound waves, any electrons' heat and a film's interfaces are left out.", "known_error": "It usually reads low, and it failed its check on films. For about 55 bulk oxide glasses at room temperature, it gave a median 0.8 of the measured value, and 0.65 to 1.1 for eight in ten. About a quarter of those were measured as diffusivities, which we multiplied by our own heat capacities. For 19 oxide and nitride films the median was 0.8 too, but that range was 0.5 to 1.6, and it predicted the changes between one laboratory's films no better than assuming none. In–Zn and In–Ga–Zn oxides read 0.45 to 0.75, and no oxide of Hf or Zr could be checked. Other temperatures are nearly unchecked, and the cold values can be much lower still, as Si₃N₄'s was at 100 K.", "at_300_k_w_per_m_k": 0.736, "along_x_y_and_z_at_300_k_w_per_m_k": [0.776, 0.729, 0.704], "by_temperature_w_per_m_k": {"100 K": 0.379, "150 K": 0.512, "200 K": 0.611, "250 K": 0.684, "300 K": 0.736, "400 K": 0.803, "500 K": 0.841, "600 K": 0.863}}, "dielectric_response": {"method": "Perturbation theory in r²SCAN+rVV10 by our DFT code, on a shifted 2×2×2 mesh, with the ions' part from the harmonic modes at Γ. One soft mode can dominate that part in a cell.", "known_error": "These weren't themselves checked against measurements. In 356 oxide cells both constants were a median 2% above those of a method in VASP, whose static constant erred by about 25% against measured oxides. That one was 1.6 to 1.8 times too high for five of nine films with much La or Zr, and only 0.4 to 0.6 of the four highest measured constants, those of Nb₂O₅, SrTa₂O₆, LaLuO₃ and a bismuth borate.", "electronic_dielectric_constant": 3.87, "static_dielectric_constant": 14.4, "mean_born_charges_e": {"Hf": 4.8, "O": -2.34, "Si": 3.46, "Y": 3.89}}, "run_times": ["r²SCAN+rVV10 relaxation, perturbation theory with a field and Allen–Feldman sums in our DFT code (99 atoms): 848 s on 16 vCPUs (AMD EPYC)."]}